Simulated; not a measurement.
{"formula": "Zr2N2Se", "space_group": "P6_3/mmc", "property": "point defect", "of": {"defect": "N on Se's site"}, "method": {"name": "HSE06 supercell at one k-point, with the atoms held where r²SCAN left them after a search in PBEsol, and corrected for its size", "program": "VASP 6.6.1, with our DFT code for the band gap and the permittivities, and pydefect 0.10.1 for the correction"}, "notes": ["Charges from +1 to −1 were calculated, in a supercell of 70 atoms whose images lie 9.7 Å apart. There, at one mean-value k-point, away from Γ, VASP relaxed nine defect structures with PBEsol, and then, with r²SCAN, the best at each charge that the defect held. A relaxation stops, often at its first step in the second functional, once it is predicted to gain under 4 meV more in the first or 8 meV in the second, and that gain is counted. One that runs out of steps may have up to 50 meV left. The size correction (after Kumagai and Oba) uses a static permittivity of 21 to 28 by axis.", "Only the nearest neighbours are listed, so longer bonds may be left out.", "A shallow level's depth isn't the hybrid's own, since the model takes its mass and permittivity from the study in r²SCAN."], "caution": "Some of these results are doubtful; see the notes after them.", "structure": {"cell": {"a": 3.653, "c": 13.259}, "sites": [["Zr", "4f", "1/3", "2/3", 0.0982], ["N", "4f", "1/3", "2/3", 0.5658], ["Se", "2b", 0, 0, 0.25]], "relaxed_in": "r²SCAN", "starting_structure": "a calculated one from the Materials Project"}, "values": {"host_band_gap_eV": 1.16, "stable_charges": [0, -1], "transition_levels": [{"charges": "0/-1", "above_valence_band_eV": 0.01, "below_conduction_band_eV": 1.14, "kind": "shallow acceptor"}]}, "ground_state": {"method": "r²SCAN", "program": "our DFT code", "energy_above_hull_meV_per_atom": 0, "magnetic_order": "none"}, "notes_on_the_results": {"notes": ["VASP then ran HSE06 on two of the defect's structures and on the perfect cell, with the atoms held. Those are the states that were stable in r²SCAN or might become so, and the hybrid hasn't tested any other charge. The valence-band top is the perfect cell's highest level, moved by r²SCAN's step from its k-point to the true top, and the gap of 1.2 eV is HSE06's by our DFT code.", "As the Fermi level rises through the gap, the defect's charge goes from 0 to −1. (0/−1) is shallow: no deeper state of its hole was found, and a hydrogen-like model with a calculated band mass of 0.47 free-electron masses binds it by roughly 0.012 eV. No positive state was found to be stable in the gap.", "Counting from the valence-band top, the study from r²SCAN's energies, in the same gap, has (0/−1) shallow, about 0.012 eV from the valence-band top by a hydrogen-like model.", "At a charge of −1, it has 3 Zr at 2.14 Å and 3 N at 2.73 Å, where Se had 6 Zr at 2.92 Å and 6 N at 3.23 Å (of which 3 Zr are now 3.67 Å away and 3 N are now 3.89 Å away), and lies 0.9 Å off the site.", "In HSE06 some of the charge is in a band at a charge of 0, so that state is left out.", "These further numbers aren't settled. A state at a charge of 0 isn't counted, since some of the charge is in a band. If it is counted, then by HSE06's own states, at 0 and −1, (0/−1) lies 0.17 eV inside the valence band. The energy of so spread a hole depends on the cell. At its one k-point, the perfect crystal's highest filled level lies 0.36 eV below the valence-band top, and the hole gains up to 0.12 eV by exchange with itself.", "The remaining notes are on the crystal's structure and ground state.", "Learned potentials relaxed some other structures of this formula and put them higher, and DFT didn't calculate them, so one may still be lower.", "At its size, the gap in r²SCAN is typically 20 to 40% too narrow, by our tests, and can be under half the real one."], "on_the_method": {"known_error": "This sort of defect wasn't checked systematically, but donors' levels deeper than 0.1 eV were 0.3 eV from measured ones on average, and anion vacancies' 0.5 eV."}}, "run_times": {"this_property": ["Our DFT code, r²SCAN single point (10 atoms, 98 k-points): 6 s on 4 vCPUs (Intel Xeon Platinum 8488C).", "Our DFT code, HSE06 single point with band energies (10 atoms, 128 k-points, bands at 1 k-point): 42 s on 16 vCPUs (Intel Xeon).", "Our DFT code, r²SCAN single point with band energies (10 atoms, 192 k-points, bands at 4 k-points): 6 s on 4 vCPUs (Intel Xeon).", "Our DFT code, r²SCAN DFPT Γ-point phonons, permittivity and Born charges with their ground state (10 atoms, 128 k-points, further k-points of its own for the field's response): 19 s on 16 vCPUs (AMD EPYC).", "pydefect, finite-size charge corrections, 12 runs: 2 to 3 s each on 4 vCPUs (AMD EPYC), summing to 29 s.", "Its runs, timed or not, include those on the perfect crystal, and the semilocal search for the defect's structures."]}}